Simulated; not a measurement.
{"conductor": "Ir (fcc)", "boundary": "Σ59 (7-13)[11-2] symmetric tilt boundary", "disorientation_deg": 46.0, "series": ["The resistance of grain boundaries in Ir (fcc): symmetric tilt about [11-2]", "The resistance of the Σ59 (7-13)[11-2] symmetric tilt boundary in cubic conductors"], "method": "Landauer transmission at zero bias between two semi-infinite perfect crystals, from plane-wave PAW DFT in our DFT code, in r²SCAN, PBEsol, LAK (the meta-GGA of Lebeda, Aschebrock and Kümmel) and PBEsol+SOC (with spin–orbit coupling), all on one structure. The junction's potential comes from a slab of 96 atoms, with about 15 Å or more of each crystal, k-points that span 38 Å or more, a Gaussian smearing of 0.1 eV and no search for lower electronic states. The program then solved that slab again with Fermi–Dirac occupations at 300 K, on k-points that it chose for an error of 1% in the resistance (252 inequivalent ones in r²SCAN, where the table of runs counts the first run's). Each crystal's potential comes from a bulk run of its own. The plane waves fade out smoothly around 570 eV in r²SCAN, 330 eV in PBEsol, 570 eV in LAK and 330 eV in PBEsol+SOC. The conductance per area, G, is averaged over the electrons' energies at 300 K, with the atoms at rest, and is summed over 424 inequivalent k-points in r²SCAN, which the program refined. With G₁ and G₂ the perfect crystals' ballistic conductances, the specific resistance is 1/G − (1/G₁ + 1/G₂)/2, a formula that takes the arriving electrons' directions to be randomised. 1 fΩ m² is 10⁻¹⁵ Ω m².", "structure_found_by": "The clean boundary is flat, ordered and at 0 K. 783 trials on interatomic potentials, ranked by the learned potential PET-MAD, proposed its forms. r²SCAN relaxed the best in a periodic bicrystal, whose boundaries are about 12 Å apart, and this is the lowest that ended soundly, or the simplest that ties with it. It was then set between two perfect crystals at r²SCAN's lattice, which were held at the offset of that bicrystal's grains, and r²SCAN relaxed the 18 Å between them again, in a slab with about 7 Å or more of each.", "tests": "On 15 ordered grain boundaries in 11 conductors, 25 Å of each crystal in the slab changed the resistance by at most 0.5%. Relaxing a region about 10 Å thicker around each of those boundaries changed its resistance by at most 2%. As a second code, SIESTA with TBtrans repeated 200 of our smaller ordered boundaries in PBEsol, on the same structures and by the same formula. Of those, 95 had a guest, and 183 were drawn at random. It gave no result on 2 more. Our DFT code's whole resistance differed from SIESTA's by a median 1.3%, and by at most 20%.", "lab_check": "This method missed its lab check. As a share of what measured polycrystals show for each boundary crossed, which is itself uncertain by up to twofold, the median resistance of clean coincidence boundaries was about 90% in Al, 20% in Cu and 20% in Ni. Against less certain measurements it was about 50% in Au and 80% in Mo. Aluminium's coherent twin resisted 9 times as much as in its one measurement, in each of two programs. Earlier studies by this method missed too, as real boundaries in bulk metals resisted more than the calculated ones.", "results": {"r²SCAN": {"specific_resistance_fOhm_m2": 0.624, "conductance_per_fOhm_m2": 0.8979, "perfect_crystal's_ballistic_conductance_per_fOhm_m2": 2.04, "percent_of_channels_reflected": 56.0, "program's_estimate_of_the_k_sum's_error_in_the_conductance_percent": 0.8}, "PBEsol": {"specific_resistance_fOhm_m2": 0.609, "conductance_per_fOhm_m2": 0.9128, "perfect_crystal's_ballistic_conductance_per_fOhm_m2": 2.06, "percent_of_channels_reflected": 55.6, "program's_estimate_of_the_k_sum's_error_in_the_conductance_percent": 0.8}, "LAK": {"specific_resistance_fOhm_m2": 0.659, "conductance_per_fOhm_m2": 0.8655, "perfect_crystal's_ballistic_conductance_per_fOhm_m2": 2.01, "percent_of_channels_reflected": 57.0, "program's_estimate_of_the_k_sum's_error_in_the_conductance_percent": 0.8}, "PBEsol+SOC": {"specific_resistance_fOhm_m2": 0.654, "conductance_per_fOhm_m2": 0.8576, "perfect_crystal's_ballistic_conductance_per_fOhm_m2": 1.95, "percent_of_channels_reflected": 56.1, "program's_estimate_of_the_k_sum's_error_in_the_conductance_percent": 0.8}}, "range_across_methods_as_percent_of_their_mean": 7.7, "resistivity_that_one_such_boundary_across_a_line_every_10_nm_would_add_uOhm_cm": {"r²SCAN": 6.24, "PBEsol": 6.09, "LAK": 6.59, "PBEsol+SOC": 6.54}, "copper_calculated_likewise": {"boundary": "Σ59 (7-13)[11-2] symmetric tilt boundary", "specific_resistance_fOhm_m2": {"r²SCAN": 0.151, "PBEsol": 0.149, "LAK": 0.156}, "this_boundary's_over_that": {"r²SCAN": 4.1, "PBEsol": 4.1, "LAK": 4.2}}, "the_boundary": {"about": "In r²SCAN, for the clean boundary in the periodic bicrystal. A bond joins atoms within 3.28 Å. An atom is disturbed if its neighbours lie, as a root mean square, over a tenth of the shortest bond from their places in either grain.", "lattice_constants_A": [3.845, 3.845, 3.845], "energy_J_m2": 1.906, "excess_volume_A3_per_A2": 0.45, "repeat's_area_A2": 28.4, "the_boundary's_plane_is": "no mirror or glide plane", "disturbed_atoms_per_nm2": 35.2, "net_bonds_missing_per_nm2": 28.2, "shortest_distances_A": {"bicrystal": {"Ir–Ir": 2.48}, "bulk": {"Ir–Ir": 2.72}}}, "its_electrons": {"method": "r²SCAN", "percent_reflected_at_0.15_eV_below_the_Fermi_level_at_it_and_0.15_eV_above": [56, 56, 56], "least_and_most_Bader_charge_e": {"between_the_crystals": {"Ir": [-0.07, 0.04]}, "in_the_lower_crystal": {"Ir": 0.0}}}, "structure": {"repeat_in_the_plane_A": [[4.7091, 0.0, 0.0], [0.7849, 6.0286, 0.0]], "lower_crystal": {"fills_the_heights_below_A": 3.03, "vectors_A": [[-4.7091, 0.0, 0.0], [-0.7849, -6.0286, 0.0], [-0.7849, 2.5545, 0.5006]], "atoms_A": [["Ir", 3.861, 2.633, 6.283]]}, "atoms_between_A": [["Ir", 1.509, 5.389, 3.278], ["Ir", 4.647, 1.915, 3.784], ["Ir", 3.859, 4.467, 4.291], ["Ir", 2.295, 0.995, 4.77], ["Ir", 1.501, 3.55, 5.286], ["Ir", 4.649, 0.07, 5.785], ["Ir", 3.857, 2.631, 6.285], ["Ir", 3.076, 5.184, 6.796], ["Ir", 1.518, 1.696, 7.278], ["Ir", 0.714, 4.263, 7.785], ["Ir", 3.877, 0.803, 8.278], ["Ir", 3.083, 3.348, 8.792], ["Ir", 2.289, 5.9, 9.296], ["Ir", 0.749, 2.416, 9.762], ["Ir", 4.659, 5.01, 10.308], ["Ir", 3.047, 1.475, 10.746], ["Ir", 2.269, 4.08, 11.224], ["Ir", 4.602, 3.108, 12.067], ["Ir", 0.745, 0.513, 12.083], ["Ir", 3.148, 1.308, 13.313], ["Ir", 4.775, 4.883, 13.787], ["Ir", 0.837, 2.259, 14.264], ["Ir", 2.414, 5.718, 14.702], ["Ir", 3.172, 3.187, 15.231], ["Ir", 3.994, 0.647, 15.776], ["Ir", 0.84, 4.11, 16.237], ["Ir", 1.631, 1.551, 16.765], ["Ir", 3.205, 5.036, 17.211], ["Ir", 3.982, 2.484, 17.756], ["Ir", 0.846, 5.94, 18.253], ["Ir", 1.629, 3.386, 18.728], ["Ir", 2.418, 0.835, 19.26], ["Ir", 3.982, 4.312, 19.747], ["Ir", 4.769, 1.758, 20.238], ["Ir", 1.63, 5.227, 20.743], ["Ir", 2.42, 2.679, 21.255]], "upper_crystal": {"fills_the_heights_above_A": 21.498, "vectors_A": [[4.7091, 0.0, 0.0], [0.7849, 6.0286, 0.0], [0.7849, -2.5545, 0.5006]], "atoms_A": [["Ir", 1.633, 3.395, 18.745]]}}, "run_times": ["r²SCAN relaxation between two leads, in our DFT code (64 atoms): 15 s on one H200.", "r²SCAN transmission in our DFT code (96 atoms): 366 s on one H200.", "PBEsol transmission in our DFT code (96 atoms): 197 s on one H200.", "LAK transmission in our DFT code (96 atoms): 376 s on one H200.", "PBEsol+SOC transmission in our DFT code (96 atoms): 4,001 s on one H200."]}